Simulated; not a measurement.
{"formula": "PdPtCuGa", "space_group": "F-43m", "property": "optical response and colour of a metal", "method": {"name": "r²SCAN", "program": "dft", "known_error": "In our tests on 21 metals, its reflectance near 633 nm missed the measured one by 4 percentage points in the median, but by 19 to 28 in copper, TiN and AuAl₂, and in an earlier test by 38 in VN."}, "notes": ["The spectrum is that of independent particles, without local fields or spin–orbit coupling. The free electrons' damping isn't calculated, but taken as 0.1 eV. The transitions between bands are smeared by 0.1 eV, and their lifetimes, which would smooth peaks and dips, are left out.", "A reflectance is a flat surface's at normal incidence, and the colour is that of its mirror reflection in daylight. They and ε are means over polarisations. The film is free-standing and has that mean ε, and the sunlight is AM1.5G. The sphere is far smaller than the wavelength, and a value for a range is a mean over photon energy.", "r²SCAN puts the filled d bands of Cu too high, so any transitions from them begin too low, in a true metal by some tenths of an eV.", "The lowest plasmon is taken as the first energy at which ε₁ rises through zero with an ε₂ under 2, or under 5 if that zero is sharp. The strongest peak of energy loss can lie far higher. Over 8 eV ε₁ often grazes zero, so the plasmon can be many eV wide, and another zero could have counted. Its energy hasn't been tested against measurement."], "structure": {"cell": {"a": 6.045}, "sites": [["Pd", "4a", 0, 0, 0], ["Pt", "4b", 0.5, 0.5, 0.5], ["Cu", "4c", 0.25, 0.25, 0.25], ["Ga", "4d", 0.75, 0.75, 0.75]], "relaxed_in": "r²SCAN", "starting_structure": "a calculated one from the Alexandria database"}, "values": {"unscreened_plasma_energy_of_free_electrons_eV": 6.96, "lowest_plasmon_eV": 16.2, "interband_onset_eV": null, "reflectance_percent": {"450 nm": 46, "550 nm": 55, "633 nm": 59, "650 nm": 60}, "permittivity_at_633_nm": {"ε1": -6.7, "ε2": 13}, "interband_ε2": {"0.5 eV": 67, "0.75 eV": 23, "1 eV": 10, "1.25 eV": 8.8, "1.5 eV": 12, "2 eV": 12, "3 eV": 8.3, "5 eV": 6.6}, "plasmonic_quality_−ε1/ε2_at_633_nm": 0.52, "colour_CIELAB": {"L*": 79, "a*": 1, "b*": 10, "C*": 10}, "sunlight_absorbed_by_an_opaque_piece_percent": 33, "daylight_through_a_10_nm_film_percent": 36, "absorption_of_a_small_sphere_in_water_um2_per_um3": {"400 to 700 nm": 25, "700 to 1350 nm": 5.7}, "mean_interband_ε2_from_800_to_2500_nm": 20}, "ground_state": {"method": "r²SCAN", "program": "dft", "energy_above_hull_meV_per_atom": 24, "magnetic_order": "none"}, "notes_on_the_results": {"notes": ["The mean ε₁ first rises through zero at 3.33 eV, but with an ε₂ of 8.0 that is too damped to count as a plasmon. The lowest zero that is sharp, or has little loss, is the plasmon at 16.20 eV.", "Up to 8 eV, the mean ε₂ of the transitions between bands has a local peak of 13 at 1.7 eV. It is already over 1 at 0.3 eV, the lowest energy that is looked at, so no onset is given. A clear window, in which it stays under 1 just above the plasmon, is looked for only where the plasmon lies under 5 eV.", "The absorption of a small sphere of it in water has no strong, clear peak between 0.5 and 5 eV. The sphere's plasmon needs ε₁ near −3.5 and a small ε₂.", "The remaining notes are on the crystal's structure and ground state.", "The crystal lies 24 meV per atom above another structure of this formula, one from our own calculations in space group I-4m2."]}, "run_times": {"this_property": ["r²SCAN single point with independent-particle optics (4 atoms, 10×10×10 k-mesh, 64 bands, k·p interpolation between the k-points): 34 s on 4 vCPUs (Intel Xeon)."]}}